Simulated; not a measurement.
{"formula": "Mg2TaPd3Sb3", "space_group": "Cc", "property": "Mössbauer parameters", "of": {"nucleus": "121Sb"}, "method": {"name": "r²SCAN", "program": "dft", "known_error": "In our tests its isomer shifts missed 16 measured ones by 0.5 mm/s on average, and its quadrupole couplings missed 83 measured ones of various elements, three of them Sb's, by 10% in the median."}, "notes": ["The parameters are for atoms at rest. Velocities are for the γ ray of 37.13 keV. The coupling is eQVzz, for the ground level's tabulated quadrupole moment Q of −543 mb (Stone, IAEA, INDC(NDS)-0833, 2021). A site's number counts its element's sites in the structure's order.", "The isomer shift is against InSb, from the density at the nucleus by a straight line that is fitted to the measured shifts of 16 sites. In our tests that line put InSb itself at +0.47 mm/s, and not at zero. How well it ranks similar crystals hasn't been tested.", "Spin–orbit coupling is left out, which can move the gradients at and beside Ta and Sb. In our tests it moved some heavy elements' by next to nothing, and Bi's in Bi₂Se₃ by over half.", "Where the asymmetry is near 1, the signs and Vzz's axis say little."], "caution": "Some of these results are doubtful; see the notes after them.", "structure": {"cell": {"a": 7.692, "b": 13.285, "c": 7.682, "beta": 109.58}, "sites": [["Mg", "4a", 0, 0.0835, 0], ["Mg", "4a", 0.0048, 0.2506, 0.5002], ["Ta", "4a", 0.0048, 0.4165, 0.0011], ["Pd", "4a", 0.3655, 0.4162, 0.1222], ["Pd", "4a", 0.3832, 0.2429, 0.6227], ["Pd", "4a", 0.3877, 0.076, 0.1342], ["Sb", "4a", 0.2469, 0.0834, 0.7545], ["Sb", "4a", 0.2554, 0.2466, 0.2496], ["Sb", "4a", 0.257, 0.4133, 0.7482]], "relaxed_in": "r²SCAN", "starting_structure": "a calculated one from the Open Quantum Materials Database"}, "values": {"sites": {"Sb1": {"isomer_shift_mm_per_s": 1.84, "quadrupole_coupling_mm_per_s": 2.29, "Vzz_1e21_V_per_m2": 5.22, "asymmetry": 0.98}, "Sb2": {"isomer_shift_mm_per_s": 1.9, "quadrupole_coupling_mm_per_s": -1.08, "Vzz_1e21_V_per_m2": 2.46, "asymmetry": 0.72, "Vzz_axis": "at 58° to its shortest bond (to Pd)"}, "Sb3": {"isomer_shift_mm_per_s": 1.89, "quadrupole_coupling_mm_per_s": -2.73, "Vzz_1e21_V_per_m2": 6.23, "asymmetry": 0.66, "Vzz_axis": "at 14° to its shortest bond (to Pd)"}}, "mean_isomer_shift_mm_per_s": 1.88}, "ground_state": {"method": "r²SCAN", "program": "dft", "energy_above_hull_meV_per_atom": 0, "magnetic_order": "none"}, "notes_on_the_results": {"notes": ["At Sb1 the asymmetry is so near 1 that the quadrupole coupling and Vzz have no sign.", "By Löwdin's projections, Sb1's valence shell holds 1.64 s and 4.02 p electrons, of which the p orbital along the axis of Vzz holds 1.31 electrons, and the two across it 1.36 each on average; Sb2's valence shell holds 1.64 s and 4.03 p electrons, of which the p orbital along the axis of Vzz holds 1.35 electrons, and the two across it 1.34 each on average; Sb3's valence shell holds 1.64 s and 4.03 p electrons, of which the p orbital along the axis of Vzz holds 1.30 electrons, and the two across it 1.36 each on average. These counts move charge from anions to cations, so they compare only between sites with like neighbours, and to about 0.03 electron. In our tests an imbalance of under 0.2 electron followed the gradient poorly. In a few test crystals an s electron was worth about −19 mm/s of shift, and a p electron +1.", "The remaining notes are on the crystal's structure and ground state.", "Without spin–orbit coupling, a narrow gap in r²SCAN of a compound of Sb, Te, Hg or Tl can be too wide as well as too narrow."]}, "run_times": {"this_property": ["r²SCAN single point with electric field gradients (18 atoms, 96 k-points): 16 s on 16 vCPUs (AMD EPYC).", "r²SCAN single point (18 atoms, 96 k-points): 26 s on 16 vCPUs (AMD EPYC).", "Together these used 11 vCPU-minutes."]}}